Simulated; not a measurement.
{"title": "A matched pair for the selective deposition of Ru: Ru(EtCp)₂, with BuPO₃H₂ as the inhibitor, on oxidised Cu and on SiOCH", "precursor": "Ru(EtCp)₂ [bis(ethylcyclopentadienyl)ruthenium]", "inhibitor": "BuPO₃H₂ [butylphosphonic acid]", "co-reactant": "H₂ [hydrogen]", "series": ["Selective deposition: Ru(EtCp)₂ [bis(ethylcyclopentadienyl)ruthenium], after BuPO₃H₂ [butylphosphonic acid], on two surfaces. The first is each member in turn, and the second is methylated amorphous SiO₂ (a model of SiOCH), with 2.8 Si–CH₃ and 1.4 OH per nm²", "Selective deposition: Ru(EtCp)₂ [bis(ethylcyclopentadienyl)ruthenium], after each inhibitor, on two surfaces. The first is Cu₂O(100) with 5.6 bridging OH per nm² (a model of copper's native oxide), and the second is methylated amorphous SiO₂ (a model of SiOCH), with 2.8 Si–CH₃ and 1.4 OH per nm²"], "method": "Plane-wave PAW DFT, on periodic slabs. Learned potentials quenched any glass and proposed the poses and paths, and r²SCAN+rVV10 refined the lowest, so it gives the structures, bond lengths and charges. The other functionals' energies are single points on those structures, with hybrids only where the slab has a gap. A lower pose or path may exist, and only a few sorts of first reaction were searched. On a layer those were up to three sorts at what is left of the surface, and one attack on the inhibitor.", "known_errors": "Such calculations failed our test of whether they predict a measured selectivity. A kinetic rule, which we fixed beforehand, turned their energies into a call of growth on one surface, on the other, or with no selectivity. It was right for 22 of 50 published cases (44%), where always saying “no selectivity” is right for 25. Of the 25 selective cases it got 6 and had 3 backwards, and it called 9 of the other 25 selective. Where all the functionals agreed it was right for 19 of 38. On 24 further cases it got 11, as does that same guess. This tests the slabs, the energies and that rule together, and says nothing of any one energy's accuracy. The simpler comparisons of rates that are given here weren't tested themselves, and neither they nor the methods' agreement should be read as a forecast of whether or where a film grows. Each surface is one small, ideal patch, which is taken to stay as it is. A rate is that of the most reactive site that was found, however scarce, so a face with few such sites can seem as reactive as one with many. Steps, grain boundaries, dirt, later reactions, the precursor's decomposition in the gas and the growth of nuclei are left out, so a ratio of first steps' rates isn't a film's selectivity. This method's transition states missed our check against measurements: r²SCAN+rVV10 put 18 of 19, mostly of small molecules on silicon and metals, lower against the gas than experiments do, and was off by 0.38 eV on average (76% of their mean size, or 3.7 decades in a rate at 250 °C), and rev-vdW-DF2 by 0.30 eV (59%). A second check judged r²SCAN+rVV10's mean errors by pass marks that we fixed beforehand. Its measurements are mostly of small molecules, and its desorptions mostly of weakly bound ones, near 200 K. The 55 free-energy barriers to desorption from metals were 22% off, mostly too high, which passes, but is no better than guessing one value for all (rev-vdW-DF2 was 30% off, mostly too low, and misses). Without Au and Ag r²SCAN+rVV10's error is 32%, which would miss. The 31 on bare oxides and graphite were 18% off, which passes (rev-vdW-DF2 was 29% off, and misses). The 20 prefactors of desorption were 1.5 decades off, mostly too high, which only just passes, but is no better than guessing one value for all. The 16 free-energy barriers to a first reaction on metals were 26% off, mostly too low, which misses (rev-vdW-DF2 was 26% off, mostly too low, and misses). The 14 free-energy barriers to a layer's decomposition on metals were 51% off, mostly too high, which misses, and is no better than guessing one value for all (rev-vdW-DF2 was 50% off, and misses). The worst was four times too high, in a perfect layer that left its fragments no free site, and 3 more layers gave no value. The 10 chances that a precursor reacts at a collision were 4.2 decades off, too high in 8, which misses, and is no better than guessing one value for all (rev-vdW-DF2 was 4.0 decades off, too high in 8, and misses). About half of those references are our estimates from the dose that saturates a face, whereas the calculation is for its best site. The 12 chances that H₂ or CH₄ reacts at a collision with a metal were 1.6 decades off, too high in 12, which passes (rev-vdW-DF2 was 1.0 decades off, too high in 10, and passes). The 43 full layers' densities were 27% off, which misses. On metals the outcome was right for 42 of 43 molecules that react on heating, and 18 of 27 that leave whole, which misses. Another 5 of its slowest cases hadn't ended. No rate was checked for a precursor of Mo, Ru or Hf, on a native oxide, or for any precursor on a layer. The SiOCH slab may not be in its lowest form. ", "definitions": "Energies are electronic ones, in eV, with no zero-point term. A binding energy, a top and a reaction energy count from the surface and the molecule apart, and are negative where they lie lower. A reaction's top is its highest saddle, or what stands in for one, and its products may lie higher still. Its barrier is that top above the whole molecule's bound state, as it's given. No barrier was searched between that state and the gas or a path's start, so the desorption barrier is taken as the binding's size. A reaction's values are those of the site where its path was followed, and its product may lie lower at another. A table of the fastest reaction's rates takes each method's own fastest at each temperature. But on a layer each reaction's way in from the gas was followed too, and gives the top where it's the harder step. A layer's loss counts from the intact layer, with any co-reactant apart. It's that of one of the better-held molecules, so a weaker one may go sooner, and the last ones later. A method that has no value for it is given r²SCAN+rVV10's in the fates. Those and the uptakes are a freshly dosed layer's, before any co-reactant. A star marks what is bound to the surface, and ·H a molecule or ligand that has taken up a hydrogen.", "rates": {"about": "Rates are by transition-state theory, from each named method's energies on r²SCAN+rVV10's structures, with a value for each temperature. The spread is the range of the methods' logarithms. rev-vdW-DF2 and optB88-vdW are close kin, so their agreement shows little. Gases are ideal, with their translation, rigid rotation, symmetry number and spin. Calculated vibrations are r²SCAN+rVV10's harmonic ones, of the whole molecule and of the surface's light atoms that it engages. A small imaginary one counts as real, and any under 50 cm⁻¹ is raised to that. Estimated vibrations come from a rule of ours, which turns a gas's rigid motions into soft vibrations and is fitted to calculated ones, so their prefactors are only typical ones. On 919 calculated states, most of them outside that fit, it misses the free energy's thermal part by 12% on average (about 13-fold in a rate at 280 °C), and by far more with bulky ligands, so it's shifted to match a like calculated state where there is one. For a bulky precursor that is bonded or reacting on an insulator's layer, that shift instead comes from fits of ours to how tightly its structure is held, made on about 4,000 calculated states. With each face left out in turn, they miss those states' thermal part by 5% on average (about threefold in a rate at 250 °C). They're less sure in the most crowded states, and at a top that is no saddle. Every site is taken to cover 0.2 nm², to match the calculated one, to ignore its neighbours and to trap each molecule that strikes it while it's empty. Desorption follows from that by detailed balance. “At once” marks a constant over kT/h, about 10¹³ s⁻¹, where this theory fails and no spread is given. A reaction's rate is how fast an unreacted site is converted for good, if that were its only reaction. A product can fall back until its by-product leaves, or until a further step uses it up, which is assumed to take a second. Only the time that a site spends unreacted is counted, so a rate can exceed that step's. A layer's group that leaves as a molecule counts as lost only once it's in the gas. The rate includes the wait for a molecule, so it can't exceed the collisions, and methods that all reach that limit may still differ on the barrier. Tunnelling, other conformers and a weakly bound molecule's free gliding are left out, so the spread isn't the whole error. These are single steps on an ideal face, and not rates of growth.", "celsius": [150, 250, 350], "pressures_Pa": {"precursor": 10, "inhibitor": 100, "co-reactant": 100}}, "surfaces": {"oxidised Cu": {"is": "Cu₂O(100) with 5.6 bridging OH per nm² (a model of copper's native oxide)", "note": "A real native oxide is disordered, can have Cu(II) at its top, and has the metal beneath it. This slab has none of those, and no Cu that lacks a bond.", "slab's_band_edges_from_the_vacuum_eV": {"r²SCAN+rVV10": {"highest_filled": -4.16, "lowest_empty": -3.0}, "HSE06-D3(BJ)": {"highest_filled": -4.9, "lowest_empty": -2.51}}}, "SiOCH": {"is": "methylated amorphous SiO₂ (a model of SiOCH), with 2.8 Si–CH₃ and 1.4 OH per nm²", "note": "This is one patch of 1.5 nm² of one glass, whose sites differ from each other and from other patches'. It has strained small rings, and hollows about 5 Å deep. Its methyls are all on top, where a real low-k film also has them inside, and often pores.", "slab's_band_edges_from_the_vacuum_eV": {"r²SCAN+rVV10": {"highest_filled": -7.73, "lowest_empty": -1.43}, "HSE06-D3(BJ)": {"highest_filled": -8.57, "lowest_empty": -1.24}}}}, "precursor_on_the_clean_surfaces": {"oxidised Cu": {"cell": "1.43 nm², 120 atoms before the gas, 1×1 k-points and 540 eV", "whole_molecule": {"shortest_distances_Å": {"its H to the face's Cu": 2.47}, "bader_charge_of_the_bound_molecule_e": 0.0, "binding_energy_eV": {"r²SCAN+rVV10": -1.11, "rev-vdW-DF2": -0.87, "optB88-vdW": -1.17, "HSE06-D3(BJ)": -1.25, "spread": "0.38 eV (34%)"}, "vibrations": "calculated", "desorption": {"log10_prefactor_per_second_at_250_C": 17.7, "log10_rate_constant_per_second": {"r²SCAN+rVV10": [5.6, 8.0, 9.5], "rev-vdW-DF2": [8.5, 10.3, 11.5], "optB88-vdW": [5.0, 7.4, 9.1], "HSE06-D3(BJ)": [4.0, 6.6, 8.4], "spread": [4.5, 3.7, 3.1]}}}, "fastest_reaction_by_r²SCAN+rVV10_at_250_C": {"equation": "Ru(EtCp)₂ → C₁₄H₁₇Ru* + H*, by C–H scission, and then H₂O leaves to the gas, taking the face's OH with it", "doubts": ["Some of these results are doubtful; see the notes after them."], "sort": "scission of one of its C–H bonds", "lengths_at_its_top_Å": {"C–H, parting": 1.35, "H–O, forming": 1.3, "C–Cu, forming": 1.96}, "reaction_energy_with_the_by_product_in_the_gas_eV": {"r²SCAN+rVV10": -0.49, "rev-vdW-DF2": -0.3, "optB88-vdW": -0.46, "HSE06-D3(BJ)": -0.64, "spread": "0.34 eV (69%)"}, "desorption_barrier_of_the_by_product_eV": {"r²SCAN+rVV10": 0.57, "rev-vdW-DF2": 0.44, "optB88-vdW": 0.49, "HSE06-D3(BJ)": 0.45, "spread": "0.13 eV (23%)"}, "vibrations": "calculated", "log10_prefactor_per_second_at_250_C": 13.5, "notes_on_the_results": {"doubts": ["Its by-product was taken away and the rest relaxed. A short scan of any bond that held it met nothing harder than the reaction itself, but no saddle was searched for, so the rate is an upper limit.", "Its reaction energy is that of a lower form of the product, to which no way was calculated."]}}, "other_reactions": [{"equation": "O–H* + Ru(EtCp)₂ → O–Ru(EtCp)* + EtCpH", "r²SCAN+rVV10": {"reaction_energy_with_the_by_product_in_the_gas_eV": 1.41, "the_same_with_the_product_settled_to_a_lower_form_which_the_rates_do_not_use_eV": 1.22}}, {"equation": "Ru(EtCp)₂ → Ru(EtCp)* + EtCp*", "doubts": ["Some of these results are doubtful; see the notes after them."], "r²SCAN+rVV10": {"reaction_energy_eV": 1.58}, "notes_on_the_results": {"doubts": ["At 250 °C its product mostly falls back.", "Its saddle is very loose, or another motion's."]}}]}, "SiOCH": {"whole_molecule": {"shortest_distances_Å": {"its C to the face's H": 2.1}, "bader_charge_of_the_bound_molecule_e": 0.03, "binding_energy_eV": {"r²SCAN+rVV10": -0.84, "rev-vdW-DF2": -0.77, "optB88-vdW": -1.1, "HSE06-D3(BJ)": -0.97, "ωB97M-V": -0.9, "spread": "0.33 eV (39%)"}, "vibrations": "calculated", "desorption": {"log10_prefactor_per_second_at_250_C": 17.3, "log10_rate_constant_per_second": {"r²SCAN+rVV10": [8.6, 10.3, 11.4], "rev-vdW-DF2": [9.3, 10.9, 11.9], "optB88-vdW": [5.5, 7.8, 9.3], "HSE06-D3(BJ)": [7.0, 9.0, 10.3], "ωB97M-V": [7.8, 9.6, 10.8], "spread": [3.8, 3.1, 2.6]}}}, "fastest_reaction_by_r²SCAN+rVV10_at_250_C": {"equation": "O–H* + Ru(EtCp)₂ → O–Ru(EtCp)* + EtCpH", "doubts": ["Some of these results are doubtful; see the notes after them."], "sort": "exchange of its EtCp with the face's O–H", "lengths_at_its_top_Å": {"O–H, parting": 1.24, "H–C, forming": 1.35, "Ru–O, forming": 2.17}, "reaction_energy_with_the_by_product_in_the_gas_eV": {"r²SCAN+rVV10": 1.98, "rev-vdW-DF2": 1.89, "optB88-vdW": 1.57, "HSE06-D3(BJ)": 1.96, "ωB97M-V": 2.02, "spread": "0.45 eV (23%)"}, "desorption_barrier_of_the_by_product_eV": {"r²SCAN+rVV10": 1.73, "rev-vdW-DF2": 1.62, "optB88-vdW": 1.71, "HSE06-D3(BJ)": 1.57, "ωB97M-V": 1.57, "spread": "0.16 eV (9%)"}, "vibrations": "calculated", "log10_prefactor_per_second_at_250_C": 12.2, "notes_on_the_results": {"doubts": ["A stretch of its way has no located saddle, and a higher one may lie there."]}}}}, "inhibitor_on_the_clean_surfaces": {"oxidised Cu": {"cell": "1.43 nm², 120 atoms before the gas, 1×1 k-points and 540 eV", "whole_molecule": {"shortest_distances_Å": {"its H to the face's O": 1.61, "its O to the face's H": 1.75}, "its_most_stretched_bond": "O–H, by 4%", "bader_charge_of_the_bound_molecule_e": -0.05, "binding_energy_eV": {"r²SCAN+rVV10": -1.66, "rev-vdW-DF2": -1.38, "optB88-vdW": -1.58, "HSE06-D3(BJ)": -1.69, "spread": "0.31 eV (19%)"}, "vibrations": "calculated", "desorption": {"log10_prefactor_per_second_at_250_C": 20.7, "log10_rate_constant_per_second": {"r²SCAN+rVV10": [1.7, 5.3, 7.8], "rev-vdW-DF2": [5.0, 8.0, 10.0], "optB88-vdW": [2.6, 6.1, 8.4], "HSE06-D3(BJ)": [1.4, 5.1, 7.6], "spread": [3.6, 2.9, 2.4]}}}, "fastest_reaction_by_r²SCAN+rVV10_at_250_C": {"equation": "OH* + BuPO₃H₂ → O₂P(OH)Bu* + H₂O", "sort": "condensation of its O–H with the face's O–H group", "lengths_at_its_top_Å": {"O–H, parting": 1.17, "H–O, forming": 1.25, "Cu–O, forming": 1.89}, "reaction_energy_with_the_by_product_in_the_gas_eV": {"r²SCAN+rVV10": -1.03, "rev-vdW-DF2": -0.78, "optB88-vdW": -0.97, "HSE06-D3(BJ)": -1.16, "spread": "0.38 eV (37%)"}, "the_same_with_the_product_settled_to_a_lower_form_which_the_rates_do_not_use_eV": {"r²SCAN+rVV10": -1.22, "rev-vdW-DF2": -0.98, "optB88-vdW": -1.17, "HSE06-D3(BJ)": -1.34, "spread": "0.36 eV (30%)"}, "vibrations": "calculated", "log10_prefactor_per_second_at_250_C": 12.9}, "other_reactions": [{"equation": "BuPO₃H₂ → O₂P(OH)Bu* + H*, by O–H scission", "notes_on_the_results": {"doubts": ["At 250 °C its product mostly falls back.", "A path with a saddle 0.14 eV lower was passed over, for its poorer product or its other stages."]}}]}, "SiOCH": {"whole_molecule": {"shortest_distances_Å": {"its O to the face's H": 1.67, "its H to the face's O": 1.85}, "bader_charge_of_the_bound_molecule_e": 0.0, "binding_energy_eV": {"r²SCAN+rVV10": -1.29, "rev-vdW-DF2": -1.19, "optB88-vdW": -1.42, "HSE06-D3(BJ)": -1.35, "ωB97M-V": -1.29, "spread": "0.23 eV (18%)"}, "vibrations": "calculated", "desorption": {"log10_prefactor_per_second_at_250_C": 19.5, "log10_rate_constant_per_second": {"r²SCAN+rVV10": [5.1, 7.9, 9.7], "rev-vdW-DF2": [6.4, 8.9, 10.6], "optB88-vdW": [3.6, 6.6, 8.7], "HSE06-D3(BJ)": [4.4, 7.3, 9.3], "ωB97M-V": [5.1, 7.9, 9.7], "spread": [2.8, 2.3, 1.9]}}}, "fastest_reaction_by_r²SCAN+rVV10_at_250_C": {"equation": "OH* + BuPO₃H₂ → O₂P(OH)Bu* + H₂O", "sort": "condensation of its O–H with the face's O–H group", "lengths_at_its_top_Å": {"O–H, parting": 1.62, "Si–O, parting": 2.16, "H–O, forming": 1.0, "Si–O, forming": 1.68}, "reaction_energy_with_the_by_product_in_the_gas_eV": {"r²SCAN+rVV10": -0.32, "rev-vdW-DF2": -0.29, "optB88-vdW": -0.45, "HSE06-D3(BJ)": -0.42, "ωB97M-V": -0.37, "spread": "0.16 eV (50%)"}, "the_same_with_the_product_settled_to_a_lower_form_which_the_rates_do_not_use_eV": {"r²SCAN+rVV10": -0.58, "rev-vdW-DF2": -0.48, "optB88-vdW": -0.74, "HSE06-D3(BJ)": -0.67, "ωB97M-V": -0.69, "spread": "0.26 eV (45%)"}, "vibrations": "calculated", "log10_prefactor_per_second_at_250_C": 11.7}, "other_reactions": [{"equation": "BuPO₃H₂ → O₂P(OH)Bu* + H*, by O–H scission, opening one of the face's Si–O bonds", "notes_on_the_results": {"doubts": ["At 250 °C its product mostly falls back.", "A path with a saddle 0.29 eV lower was passed over, for its poorer product or its other stages."]}}]}}, "inhibitor_layers": {"oxidised Cu": {"form": "a layer of PC₄H₁₀O₃ from BuPO₃H₂, held by O–Cu bonds, in place of some of the face's OH (BuPO₃H₂ + OH* → PC₄H₁₀O₃* + H₂O)", "molecules_in_the_cell": 8, "molecules_per_nm2": 5.6, "height_Å": 7.0, "bonds_to_the_face": {"O–Cu": {"for_each_molecule": 2.0, "mean_Å": 1.93}}, "share_of_the_face_hidden_from_above": 1.0, "widest_opening_from_above_Å": 0.0, "widest_opening_with_one_missing_Å": 1.3, "loss_by_H₂": {"equation": "C₄H₁₀O₃P* + H₂ → BuPO₃H₂ + H*", "doubts": ["Some of these results are doubtful; see the notes after them."], "reaction_energy_with_the_by_product_in_the_gas_eV": {"r²SCAN+rVV10": 1.66, "rev-vdW-DF2": 1.21, "optB88-vdW": 1.61, "HSE06-D3(BJ)": 1.42, "spread": "0.45 eV (27%)"}, "vibrations": "calculated", "log10_rate_per_molecule_per_second": {"r²SCAN+rVV10": [-14.1, -10.6, -8.3], "rev-vdW-DF2": [-13.8, -10.4, -8.1], "optB88-vdW": [-14.6, -11.1, -8.7], "HSE06-D3(BJ)": [-15.3, -11.6, -9.1], "spread": [1.5, 1.2, 1.0]}, "notes_on_the_results": {"doubts": ["A stretch of its way has no located saddle, and a higher one may lie there.", "A path with a saddle 0.10 eV lower was passed over, for its poorer product or its other stages.", "This is of H₂'s binding. No bound state of the whole molecule was found."]}}}, "SiOCH": {"form": "a layer of PC₄H₁₀O₃ from BuPO₃H₂, held by O–Si bonds, in place of some of the face's OH (BuPO₃H₂ + OH* → PC₄H₁₀O₃* + H₂O)", "doubts": ["Some of these results are doubtful; see the notes after them."], "molecules_in_the_cell": 1, "molecules_per_nm2": 0.7, "height_Å": 2.3, "bonds_to_the_face": {"O–Si": {"for_each_molecule": 1.0, "mean_Å": 1.64}}, "share_of_the_face_hidden_from_above": 0.27, "widest_opening_from_above_Å": 8.3, "face's_protons_left_in_the_cell": {"O–H": 1}, "loss_by_H₂": {"equation": "C₄H₁₀O₃P* + H₂ → BuPO₃H₂ + H*", "reaction_energy_with_the_by_product_in_the_gas_eV": {"r²SCAN+rVV10": 1.68, "rev-vdW-DF2": 1.48, "optB88-vdW": 1.78, "HSE06-D3(BJ)": 1.64, "ωB97M-V": 1.73, "spread": "0.30 eV (18%)"}, "vibrations": "calculated", "log10_rate_per_molecule_per_second": {"r²SCAN+rVV10": [-16.1, -12.4, -9.9], "rev-vdW-DF2": [-15.3, -11.8, -9.4], "optB88-vdW": [-17.2, -13.3, -10.7], "HSE06-D3(BJ)": [-16.0, -12.4, -9.9], "ωB97M-V": [-18.9, -14.7, -11.9], "spread": [3.6, 2.9, 2.5]}}, "notes_on_the_results": {"doubts": ["The layer that we call full hides 27% of the face, not counting the face's own groups, and has an opening 8.3 Å wide. Molecules in another form might fill that."]}}}, "precursor_on_a_full_layer": {"oxidised Cu": {"cell": "1.43 nm², with 248 atoms in the slab and its layer, 1×1 k-points and a cutoff of 540 eV", "doubts": ["Some of these results are doubtful; see the notes after them."], "not_searched": ["The layer leaves no site for scission of one of its C–H bonds.", "The clean face's reaction Ru(EtCp)₂ → Ru(EtCp)* + EtCp* wasn't searched here.", "The clean face's reaction O–H* + Ru(EtCp)₂ → O–Ru(EtCp)* + EtCpH wasn't searched here."], "whole_molecule": {"shortest_distances_Å": {"its C to an inhibitor's H": 2.7}, "height_of_its_Ru_above_the_undisturbed_layer's_highest_heavy_atom_Å": 3.7, "bader_charge_of_the_bound_molecule_e": 0.01, "binding_energy_eV": {"r²SCAN+rVV10": -0.5, "rev-vdW-DF2": -0.46, "optB88-vdW": -0.7, "HSE06-D3(BJ)": -0.52, "spread": "0.24 eV (48%)"}, "vibrations": "estimated", "desorption": {"log10_rate_constant_per_second": {"r²SCAN+rVV10": ["at once", "at once", "at once"], "rev-vdW-DF2": ["at once", "at once", "at once"], "optB88-vdW": [11.2, 12.6, "at once"], "HSE06-D3(BJ)": ["at once", "at once", "at once"]}}}, "notes_on_the_results": {"doubts": ["The bound precursor comes within 2.9 Å of its periodic image, so its energy includes that contact."]}}}, "precursor_on_a_layer_with_one_molecule_missing": {"oxidised Cu": {"cell": "1.43 nm², with 232 atoms in the slab and its layer, 1×1 k-points and a cutoff of 540 eV", "not_searched": ["The clean face's reaction Ru(EtCp)₂ → Ru(EtCp)* + EtCp* wasn't searched here.", "The clean face's reaction O–H* + Ru(EtCp)₂ → O–Ru(EtCp)* + EtCpH wasn't searched here."], "whole_molecule": {"shortest_distances_Å": {"its H to an inhibitor's H": 2.09}, "height_of_its_Ru_above_the_undisturbed_layer's_highest_heavy_atom_Å": 1.2, "bader_charge_of_the_bound_molecule_e": 0.01, "binding_energy_eV": {"r²SCAN+rVV10": -0.73, "rev-vdW-DF2": -0.63, "optB88-vdW": -0.98, "HSE06-D3(BJ)": -0.71, "spread": "0.35 eV (48%)"}, "vibrations": "estimated", "desorption": {"log10_prefactor_per_second_at_250_C": 18.2, "log10_rate_constant_per_second": {"r²SCAN+rVV10": [10.8, 12.3, "at once"], "rev-vdW-DF2": [12.0, "at once", "at once"], "optB88-vdW": [7.9, 9.9, 11.2], "HSE06-D3(BJ)": [11.1, 12.5, "at once"], "spread": [4.1, null, null]}}}, "notes_on_the_results": {"doubts": ["The search met a form of the layer that lies 0.23 eV below the one that it was given, and its energies count from that."]}}, "SiOCH": "The cell holds one molecule, so this is the clean surface."}, "comparison": {"about": "These are calculated steps on ideal slabs, and no forecast of whether or where a film grows, even where the methods agree. A rule that we built on such steps called 22 of 50 published cases of selective deposition rightly (44%), where always saying “no selectivity” gets 25. What follows comes from the same states as the rates above. The precursor's uptake is how often an empty site gains it for at least a second. Where the bound molecule stays that long, every collision is assumed to count, less any that a calculated saddle before that state turns back. Otherwise it's the collisions times the chance of its likeliest reaction that leaves its central atom there. It has a range where a product can fall back or carry that atom off, or where the whole molecule, if it ignored its neighbours, would fill most sites but leaves within a second, as the further step that uses that state up takes a second or no time. Where r²SCAN+rVV10 has a by-product leave within that second, its calculated exit is the further step, and gives no range. By our own criterion the inhibitor stays where a lone molecule takes the layer's form within 100 s at 100 Pa, and then can't return to the gas within a second. A form that loses an H to a metal, or an acidic one to a bare metallic nitride's N or a metal's adsorbed O (whose hop to the metal is assumed), stays instead unless it's over 0.2 eV uphill in free energy, with that H adsorbed or gone as H₂ at 0.1 Pa, and always where we lack the H's energy. The layer is then taken to be complete, unless heat removes one of its molecules, or takes one over the top of a scission on a metal (other than a β hydrogen's), within a second, which may only thin it, and the precursor then has no rate. Nor has it where a form that wouldn't last crosses such a top, or loses one of two fragments other than H, sooner than it returns to the gas. Otherwise, where no form stays the surface is taken to be clean, though a few molecules may still break there, and where only another form does, whose layer wasn't calculated, the precursor has no rate. A layer is full by our own cut-off on what a further molecule gains, and a missing molecule's site is as it was before the inhibitor came. Further bonds, cross-links and reactions of a molecule's leftover ligands are left out, and only a few sorts of loss were searched. A form that has given off a by-product is assumed not to return, though on a hydroxylated oxide it might, by taking a neighbouring OH's proton.", "the_inhibitor's_fate": {"oxidised Cu": {"note": "These leave out its decomposition, which has no calculated rate.", "r²SCAN+rVV10": ["stays", "stays", "stays"], "rev-vdW-DF2": ["stays", "stays", "stays"], "optB88-vdW": ["stays", "stays", "stays"], "HSE06-D3(BJ)": ["stays", "stays", "stays"]}, "SiOCH": {"note": "These leave out its decomposition, which has no calculated rate.", "r²SCAN+rVV10": ["stays", "stays", "stays"], "rev-vdW-DF2": ["stays", "stays", "stays"], "optB88-vdW": ["stays", "stays", "stays"], "HSE06-D3(BJ)": ["stays", "stays", "stays"], "ωB97M-V": ["stays", "stays", "stays"]}}, "log10_of_the_precursor's_uptake_on_oxidised Cu_over_that_on_SiOCH": {"without the inhibitor": {"r²SCAN+rVV10": ["9.0 to 12.9", 9.8, 7.6], "rev-vdW-DF2": ["6.9 to 9.8", 7.1, 5.4], "optB88-vdW": ["4.8 to 8.5", 6.1, 4.5], "HSE06-D3(BJ)": ["10.4 to 22.8", 10.2, 8.0], "spread": [14.3, 4.1, 3.5]}}, "at_250_C": {"the inhibitor": "By r²SCAN+rVV10, on oxidised Cu the inhibitor stays, and on SiOCH it stays. On oxidised Cu no rate is given for the layer's loss by heat. On SiOCH the layer that we call full hides only 27% of the face, not counting any groups of the face's own. On SiOCH no rate is given for the layer's loss by heat.", "without the inhibitor": "By r²SCAN+rVV10, on oxidised Cu the precursor is taken up by reacting (Ru(EtCp)₂ → C₁₄H₁₇Ru* + H*, by C–H scission, and then H₂O leaves to the gas, taking the face's OH with it), at about 10^-5 s⁻¹. On oxidised Cu part of that reaction's way has no calculated top, so the rate may be too high. On SiOCH the precursor is taken up by reacting (O–H* + Ru(EtCp)₂ → O–Ru(EtCp)* + EtCpH), at under 10^-10 s⁻¹. On SiOCH part of that reaction's way has no calculated top, so the rate may be too high. Its calculated uptake is at least tenfold faster on oxidised Cu by all 4 methods. It's under 10^-4 s⁻¹ on both by all 4 methods."}}}